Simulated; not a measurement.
{"formula": "VPdPt", "space_group": "Imm2", "property": "relaxed structure and formation energy", "method": {"name": "r²SCAN", "program": "dft", "known_error": "On magnetic metals in our tests, it missed measured formation enthalpies by 0.08 eV per atom and volumes by 2% on average. Its competing phases and elements may have used any of our builds. Put on one zero, their energies agreed within 0.13 meV per atom in nine of ten, but about one magnetic run in fifty ended in another state."}, "notes": ["A learned potential took the relaxation's first steps, and DFT finished it. No distortion of lower symmetry was looked for, except any that an order of spins or orbitals brings, so the crystal may be unstable against one.", "The values with spin–orbit coupling rest on a further run, with no atom moved and the spins started along c. All the others leave it out.", "The hull is built from a list of measured and predicted phases of these elements, in the same method. Most of those were relaxed by a learned potential and then loosely by DFT, which in a few left the potential's cell as it was.", "In our tests the cohesive energies of 22 transition metals missed by 0.4 eV per atom on average, and a compound carries its elements' errors in proportion.", "The states at the Fermi level are averaged over about 0.1 eV.", "The formation energy is relative to bcc V, fcc Pd (ferromagnetic in r²SCAN, unlike the real metal; the moments lower that metal by about 10 meV per Pd atom) and fcc Pt."], "caution": "Some of these results are doubtful; see the notes after them.", "structure": {"cell": {"a": 2.735, "b": 3.816, "c": 8.312}, "sites": [["V", "2a", 0, 0, 0], ["Pd", "2a", 0, 0, 0.334], ["Pt", "2a", 0, 0, 0.6594]], "relaxed_in": "r²SCAN", "before_relaxation": {"source": "a calculated one from the Open Quantum Materials Database", "space_group": "Imm2", "cell": {"a": 2.736, "b": 3.796, "c": 8.366}, "sites": [["V", "2a", 0, 0, 0], ["Pd", "2a", 0, 0, 0.334], ["Pt", "2a", 0, 0, 0.6556]]}}, "values": {"formation_energy_eV_per_atom": -0.487, "energy_above_hull_meV_per_atom": 12, "cohesive_energy_eV_per_atom": 5.3, "band_gap_eV": 0.0, "states_at_fermi_level_per_eV_per_atom": 0.57, "unenhanced_sommerfeld_coefficient_mJ_per_K2_per_mol_of_atoms": 1.34, "density_g_per_cm3": 13.49, "volume_Å3_per_atom": 14.46, "magnetic_order": "antiferromagnetic", "kind_of_order_is_decided_in_this_method": true, "net_moment_μB_per_formula_unit": 0.0, "formation_energy_with_spin_orbit_eV_per_atom": -0.478, "band_gap_with_spin_orbit_eV": 0.0, "states_at_fermi_level_with_spin_orbit_per_eV_per_atom": 0.54, "dimensions_of_bonding": 3, "is_polar": true, "nearest_neighbours_Å": {"Pd–Pt": 2.7, "V–Pt": 2.7}, "neighbours": {"V": "5 Pt (4 at 2.70 and 1 at 2.83 Å), 5 Pd (4 at 2.72 and 1 at 2.78 Å) and 2 V at 2.73 Å [cuboctahedron]", "Pd": "5 Pt (1 at 2.70 and 4 at 2.76 Å), 5 V (4 at 2.72 and 1 at 2.78 Å) and 2 Pd at 2.73 Å [cuboctahedron]", "Pt": "5 V (4 at 2.70 and 1 at 2.83 Å), 5 Pd (1 at 2.70 and 4 at 2.76 Å) and 2 Pt at 2.73 Å [cuboctahedron]"}, "lowest_mixture_of_other_formulas": [{"formula": "VPd5", "space_group": "Cmmm", "share_of_atoms": 0.4, "formation_energy_eV_per_atom": -0.224, "structure_is_from": "Alexandria"}, {"formula": "VPt", "space_group": "Pmma", "share_of_atoms": 0.4, "formation_energy_eV_per_atom": -0.678, "structure_is_from": "the Materials Project"}, {"formula": "VPt2", "space_group": "Immm", "share_of_atoms": 0.2, "formation_energy_eV_per_atom": -0.615, "structure_is_from": "the Materials Project"}], "energy_above_that_mixture_meV_per_atom": -3}, "notes_on_the_results": {"notes": ["The crystal lies 12 meV per atom above another structure of this formula, one from our own calculations in space group Cmcm. That structure has a formation energy of −0.498 eV per atom and 14.4 Å³ per atom, and is listed with 6 atoms in its primitive cell. On its own mesh of k-points, that structure's gap is zero in r²SCAN.", "Only some starts reach its moments, and DFT often gives such a metal moments that the real one lacks, so this one's may not be real.", "In its magnetic order, a distortion strains the crystal by up to 0.2%, which is averaged out in the structure that is given."]}, "run_times": {"relaxation_and_ground_state": ["The learned potential PET-OMat, first guess at the structure, which DFT may not use (3 atoms): 8 s on 4 vCPUs (AMD EPYC).", "r²SCAN single point, 13 runs: from 10 s (3 atoms, 192 k-points, spin-polarised) to 35 s (6 atoms, 576 k-points, spin-polarised, light settings) on 4 vCPUs (AMD EPYC), summing to 4.4 min.", "r²SCAN single point, 3 runs (spin-polarised): from 15 s (6 atoms, 972 k-points) to 45 s (12 atoms, 480 k-points, light settings) on 16 vCPUs (AMD EPYC), summing to 87 s.", "r²SCAN relaxation, 4 runs (3 atoms, 960 k-points, spin-polarised): from 31 s (5 steps) to 39 s (7 steps) on 4 vCPUs (AMD EPYC), summing to 2.4 min.", "r²SCAN relaxation, 3 runs: from 17 s (6 atoms, 8×8×8 k-mesh, spin-polarised, 6 steps) to 20 s (3 atoms, 4,608 k-points, 5 steps) on 16 vCPUs (AMD EPYC), summing to 56 s.", "r²SCAN single point with band energies (6 atoms, 972 k-points, bands at 654 k-points, spin-polarised): 39 s on 16 vCPUs (AMD EPYC).", "r²SCAN single point with density of states (6 atoms, 6×6×6 k-mesh, 12×12×12 k-mesh for the density of states, spin-polarised): 22 s on 16 vCPUs (AMD EPYC).", "r²SCAN+SOC single point with density of states (6 atoms, 6×6×6 k-mesh, 12×12×12 k-mesh for the density of states): 46 s on 16 vCPUs (AMD EPYC).", "Together these used 94 vCPU-minutes."]}}